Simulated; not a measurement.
{"material": "amorphous Al₇₈Ge₁₇Si₅ oxide", "family": "silicate glasses and oxynitrides", "design": {"base": "Al", "second": "Si", "second_percent": 5, "third": "Ge", "third_percent": 17, "fourth": null, "fourth_percent": 0, "nitrogen": 0}, "nominal_atomic_percent": {"Al": 29.89, "Ge": 6.51, "O": 61.69, "Si": 1.92}, "method": "One cell of this glass, which learned potentials quenched from the melt and DFT then relaxed. One cell's values scatter about the glass's. Springs kept the hot anions from pairing. So fast a quench leaves more disorder than a real glass has, and the composition may really crystallise or unmix. VASP then calculated the cells in r²SCAN+rVV10 at one k-point, without spin. A cell counts as relaxed if no force is over 0.15 eV/Å. A learned potential proposes how the ions follow a strain or a field, and directions in which it slides are pinned. That can leave one cell's modulus a fifth too high. The moduli are Voigt's averages, an upper bound. Neighbours are counted within 1.32 times the cation's usual distance to its three nearest anions, and their means are over the cations. The mean bond length averages each kind of bond's median. The formation energy is from the elements' crystals and molecules, whose runs had their own cutoff and k-meshes, with no correction. The electrons' responses are plain r²SCAN's. The spectrum is of independent electrons on a finer mesh, with the empty bands raised by HSE06's shift. Tauc's line is fitted where α is 30,000 to 200,000 per cm, and no gap is given where it ends well below the cells' lowest transitions. The index is at 633 nm, from ε∞ in a finite field, with that spectrum's dispersion.", "check_against_measurements": {"summary": "Against measurements on dense films and bulk glasses of oxides and oxynitrides, this method's mean error, and its root-mean-square error in a change, were: density 1% low and 5% (45 cases); Young's modulus 18% low and 21% (29 cases); index 1% high and 3% (34 cases); dielectric constant κ 3% low and 37% (76 cases); Tauc gap 13% low and 23% (31 cases, and 1 with no value). Over amorphous materials of all sorts, they were 1% high and 2% for 50 bond lengths, and 1% high and 13% for 53 coordination numbers. No formation energy or thermal conductivity was compared.", "properties": {"density": {"bar": "met", "least_change_taken_as_resolved": "12%"}, "Young's modulus": {"bar": "missed, with an error in a change of 21% (23% among films), against a bar of 11% and 64% for predicting no change", "least_change_taken_as_resolved": "26%"}, "refractive index": {"bar": "missed, with an error in a change of 4.1% among films, against a bar of 3.5% and 19% for predicting no change", "least_change_taken_as_resolved": "7%"}, "dielectric constant κ": {"bar": "missed, with an error in a change of 37% (45% among films), against a bar of 15% and 90% for predicting no change", "least_change_taken_as_resolved": "57%"}, "Tauc gap": {"bar": "missed, with an error in a change of 23%, against a bar of 9% and 39% for predicting no change", "least_change_taken_as_resolved": "26%"}, "mean bond length": {"bar": "missed, with an error in a change of 2.7% among films, against a bar of 2% and 22% for predicting no change", "least_change_taken_as_resolved": "4%"}, "mean coordination number": {"bar": "missed, with an error in a change of 13% (15% among films), against a bar of 10% and 69% for predicting no change", "least_change_taken_as_resolved": "17%"}}}, "atoms_in_the_cell": {"Al": 30, "Ge": 7, "O": 63, "Si": 2}, "density_g_per_cm3": 3.349, "youngs_modulus_gpa": 116.435, "mean_coordination": 4.538, "mean_bond_length_angstrom": 1.797, "formation_energy_ev_per_atom": -2.878, "static_dielectric_constant": 8.206, "refractive_index": 1.671, "tauc_gap_ev": 5.155, "bulk_modulus_gpa": 97.274, "shear_modulus_gpa": 44.765, "electronic_dielectric_constant": 2.748, "hse06_gap_between_levels_at_gamma_ev": 4.937, "failures": [], "structure_from_the_learned_potential": {"cubic_cell_side_angstrom": 10.574, "positions_angstrom": {"Al": [[2.023, 7.319, 3.438], [9.46, 0.656, 3.43], [8.505, 7.846, 6.625], [2.385, 4.896, 9.622], [1.996, 0.241, 7.418], [1.229, 2.534, 2.236], [4.606, 3.327, 8.654], [1.433, 2.967, 7.627], [3.978, 2.848, 0.721], [3.774, 5.204, 6.617], [5.879, 3.913, 5.144], [7.268, 1.214, 4.662], [3.853, 5.681, 1.539], [9.165, 2.863, 6.185], [6.228, 9.676, 6.983], [1.343, 7.287, 0.411], [2.353, 7.353, 6.016], [6.073, 3.473, 2.487], [10.355, 5.41, 2.195], [4.498, 9.316, 4.959], [4.536, 0.266, 9.5], [7.2, 5.364, 6.822], [0.917, 10.001, 2.158], [8.279, 6.834, 1.298], [6.662, 1.77, 7.713], [6.769, 9.156, 3.448], [7.549, 6.177, 3.843], [3.894, 2.044, 5.725], [6.883, 7.338, 9.251], [3.591, 8.37, 8.201]], "Ge": [[7.291, 4.381, 10.158], [9.457, 9.126, 10.261], [0.198, 9.226, 5.258], [4.129, 0.433, 2.737], [10.275, 3.437, 10.393], [2.395, 4.686, 4.086], [9.638, 1.112, 8.743]], "O": [[1.336, 10.317, 5.902], [7.452, 7.68, 2.793], [10.074, 9.806, 1.089], [2.237, 5.718, 0.703], [6.443, 3.318, 8.916], [9.027, 4.456, 9.785], [7.256, 5.811, 8.459], [4.476, 9.281, 6.77], [4.916, 1.717, 1.886], [0.705, 1.207, 8.205], [0.868, 7.64, 4.949], [8.048, 8.13, 10.511], [4.553, 9.857, 0.403], [1.12, 3.588, 9.357], [7.74, 0.081, 3.353], [7.645, 3.813, 6.07], [7.093, 3.417, 1.066], [6.811, 0.672, 6.23], [0.037, 3.8, 1.51], [0.981, 5.723, 3.375], [2.868, 7.974, 10.022], [9.159, 9.242, 5.855], [5.193, 7.993, 9.327], [1.611, 8.245, 1.977], [7.206, 8.346, 7.706], [0.34, 8.279, 9.688], [4.245, 1.954, 9.728], [4.548, 4.121, 1.891], [3.97, 3.727, 5.058], [8.989, 1.761, 4.773], [0.098, 1.249, 2.382], [6.254, 2.494, 4.066], [2.317, 2.619, 0.961], [9.791, 7.129, 7.545], [6.997, 6.02, 0.283], [10.442, 9.764, 3.63], [5.059, 9.536, 3.07], [0.117, 3.45, 6.627], [3.052, 4.119, 7.859], [9.036, 10.08, 8.87], [1.761, 3.126, 3.781], [9.636, 1.816, 10.326], [5.155, 2.52, 6.979], [2.317, 5.56, 5.643], [5.516, 5.164, 6.392], [2.458, 0.23, 2.429], [6.022, 0.268, 8.51], [8.695, 5.578, 2.666], [3.622, 6.852, 7.245], [3.339, 5.967, 3.238], [6.294, 8.963, 5.137], [7.894, 6.504, 5.584], [3.131, 10.163, 8.609], [4.643, 7.215, 1.289], [6.337, 4.92, 3.723], [10.158, 6.69, 0.992], [4.129, 0.627, 4.643], [3.197, 8.165, 4.639], [8.536, 1.948, 7.668], [1.287, 6.113, 8.952], [2.593, 1.811, 6.84], [1.653, 8.25, 7.45], [4.077, 4.414, 10.041]], "Si": [[4.32, 8.273, 0.158], [0.567, 7.369, 8.316]]}}, "structure_relaxed_by_dft": {"cubic_cell_side_angstrom": 10.571, "positions_angstrom": {"Al": [[2.021, 7.307, 3.443], [9.454, 0.661, 3.42], [8.501, 7.846, 6.632], [2.388, 4.882, 9.634], [2.003, 0.256, 7.425], [1.233, 2.527, 2.227], [4.605, 3.318, 8.639], [1.436, 2.973, 7.62], [3.986, 2.852, 0.713], [3.771, 5.208, 6.623], [5.872, 3.906, 5.138], [7.261, 1.211, 4.66], [3.862, 5.685, 1.548], [9.164, 2.87, 6.173], [6.224, 9.674, 6.985], [1.345, 7.278, 0.406], [2.346, 7.347, 6.019], [6.081, 3.477, 2.479], [10.355, 5.406, 2.202], [4.493, 9.31, 4.953], [4.536, 0.269, 9.499], [7.189, 5.358, 6.823], [0.913, 9.995, 2.156], [8.281, 6.834, 1.304], [6.661, 1.769, 7.707], [6.769, 9.15, 3.45], [7.546, 6.177, 3.85], [3.891, 2.039, 5.708], [6.878, 7.333, 9.266], [3.588, 8.372, 8.201]], "Ge": [[7.281, 4.395, 10.127], [9.453, 9.13, 10.259], [0.204, 9.227, 5.267], [4.132, 0.424, 2.709], [10.265, 3.439, 10.392], [2.412, 4.67, 4.084], [9.634, 1.116, 8.738]], "O": [[1.352, 10.314, 5.909], [7.457, 7.677, 2.798], [10.056, 9.802, 1.102], [2.251, 5.716, 0.711], [6.439, 3.299, 8.896], [9.028, 4.464, 9.763], [7.222, 5.79, 8.473], [4.472, 9.278, 6.768], [4.923, 1.72, 1.874], [0.71, 1.213, 8.205], [0.863, 7.634, 4.949], [8.044, 8.131, 10.509], [4.549, 9.867, 0.414], [1.115, 3.59, 9.343], [7.737, 0.078, 3.355], [7.636, 3.81, 6.065], [7.09, 3.428, 1.045], [6.812, 0.668, 6.229], [0.036, 3.799, 1.515], [0.99, 5.711, 3.377], [2.864, 7.981, 10.028], [9.163, 9.245, 5.875], [5.191, 7.999, 9.335], [1.603, 8.239, 1.981], [7.197, 8.335, 7.71], [0.341, 8.281, 9.692], [4.236, 1.955, 9.718], [4.554, 4.124, 1.888], [3.966, 3.725, 5.043], [8.98, 1.768, 4.762], [0.097, 1.252, 2.374], [6.251, 2.492, 4.054], [2.32, 2.647, 0.952], [9.768, 7.118, 7.572], [6.995, 6.034, 0.287], [10.447, 9.772, 3.638], [5.062, 9.528, 3.07], [0.123, 3.453, 6.612], [3.05, 4.115, 7.858], [9.042, 10.072, 8.853], [1.769, 3.107, 3.777], [9.621, 1.814, 10.327], [5.152, 2.514, 6.958], [2.32, 5.557, 5.64], [5.508, 5.159, 6.388], [2.457, 0.225, 2.405], [6.017, 0.265, 8.506], [8.7, 5.581, 2.68], [3.619, 6.852, 7.251], [3.348, 5.967, 3.241], [6.293, 8.959, 5.14], [7.886, 6.503, 5.595], [3.129, 10.161, 8.611], [4.645, 7.22, 1.298], [6.34, 4.917, 3.721], [10.157, 6.679, 0.989], [4.124, 0.624, 4.628], [3.194, 8.156, 4.64], [8.535, 1.953, 7.654], [1.294, 6.118, 8.985], [2.599, 1.82, 6.837], [1.643, 8.235, 7.451], [4.09, 4.411, 10.03]], "Si": [[4.316, 8.278, 0.169], [0.56, 7.358, 8.325]]}}, "run_times": ["melt and quench on the learned potential PET-MAD-S 1.6 (with VASP's single points, to correct its pressure), 6 runs (99 to 102 atoms): 3,436 to 5,809 s each on 4 vCPUs (AMD EPYC, Intel Xeon).", "r²SCAN+rVV10 relaxation in VASP, 6 runs (99 to 102 atoms): 284 to 745 s each on 16 vCPUs (AMD EPYC, Intel Xeon).", "r²SCAN response to a field in VASP, 4 runs (99 to 102 atoms): 1,011 to 1,279 s each on 16 vCPUs (AMD EPYC).", "r²SCAN+rVV10 force constants in VASP, 4 runs (99 to 102 atoms): 869 to 1,189 s each on 16 vCPUs (AMD EPYC).", "r²SCAN+rVV10 elastic constants in VASP, 6 runs (99 to 102 atoms): 962 to 1,633 s each on 16 vCPUs (AMD EPYC, Intel Xeon).", "HSE06 levels in VASP, 4 runs (99 to 102 atoms): 82 to 211 s each on 16 vCPUs (AMD EPYC, Intel Xeon).", "r²SCAN optical spectrum in VASP, 4 runs (99 to 102 atoms): 275 to 552 s each on 16 vCPUs (AMD EPYC, Intel Xeon)."]}